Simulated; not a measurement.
{"formula": "FeO", "space_group": "C2/m", "property": "the paramagnet's gap, local moments and mass enhancement, from its d electrons' repulsion", "method": {"name": "DFT+DMFT, starting from the crystal as relaxed in r²SCAN+U (U = 2.5 eV on Fe)", "program": "w2dynamics 1.1.5; Quantum ESPRESSO 7.5; TRIQS 4.0.2", "settings": {"double_counting": "following", "kelvin": 600, "anion_u": true}, "run_in": "PBEsol+DMFT at 600 K", "by_quantity": ["band gap: PBEsol+DMFT at 600 K, paramagnetic"], "in_general": "Dynamical mean-field theory solves open d shells' density–density repulsion by quantum Monte Carlo, without magnetic order, spin–orbit coupling or correlations between atoms. It starts from DFT, with a fixed U lowering anions' p levels. U is from linear response (±0.5 eV), and J 70% of the atom's. Gaps are mostly within 1 eV of measurement (Fe₂O₃'s is nearly doubled), γ within about threefold. Some Mott insulators stay metallic. Its bands are r²SCAN's, or PBEsol's if that loop fails, lets a d count run away or loses a high spin. In our tests its gaps on r²SCAN's and PBEsol's bands differed by up to about 0.8 eV, either way. On r²SCAN's its γ was lower in 9 of 10 metals, typically by 15%, and so further below measurement in 8. On r²SCAN's bands over a third of the high-spin oxides of Mn, Fe and Co didn't settle, and so got no values. On PBEsol's, the fluoride MnF₂'s gap is 2 to 4 eV too narrow. Quantum ESPRESSO gives the bands and U. TRIQS gives the orbitals and lattice sums, and w2dynamics the Monte Carlo, which TRIQS repeats. Our own scripts run the loop, fit the self-energy, and derive gaps, masses and γ.", "caveats": ["A broad band may give none, though it holds many states. The gap is found from a self-energy that is continued from imaginary frequencies, so gaps that differ by under about 0.4 eV may differ only by noise.", "Hund's coupling, the double counting and the use of a U on anions were chosen here to suit measured gaps, masses and heat capacities, perhaps including this crystal's.", "Real wüstite lacks some of its Fe. This is ideal FeO, starting from the slightly rhombohedral cell that was measured at 10 K."]}, "structure": {"cell": {"a": 5.113, "b": 3.202, "c": 3.185, "beta": 127.23}, "sites": [["Fe", "2a", 0, 0, 0], ["O", "2d", 0, 0.5, 0.5]], "relaxed_in": "r²SCAN+U (U = 2.5 eV on Fe)", "starting_structure": "a measured one from the Crystallography Open Database"}, "values": {"paramagnet's_state_by_DMFT_(insulator_semimetal_bad_metal_damped_metal_or_Fermi_liquid)": "insulator", "paramagnet's_gap_by_DMFT_in_eV": 2.4, "magnetic_ions'_share_of_the_states_at_the_poorer_edge_of_the_gap_by_DMFT_taken_as_0_if_there_is_no_gap_or_a_wide_band_sets_it_in_%": 0, "mass_enhancement_by_DMFT": null, "electronic_heat_capacity_coefficient_γ_by_DMFT_per_formula_unit_in_mJ/(mol_K²)": null, "paramagnet's_largest_lasting_local_moment_along_one_axis_by_DMFT_in_μB": 3.8, "largest_instantaneous_local_moment_along_one_axis_by_DMFT_in_μB": 3.87}, "notes_on_the_results": {"notes": ["DFT+DMFT of the paramagnet at 600 K, by w2dynamics and TRIQS on Quantum ESPRESSO's PBEsol bands without spin. The p levels are lowered by a fixed U, from linear response in other compounds: 8 eV on O. The d shells have U from linear response and J at 70% of the free atom's: 6.7 and 0.82 eV for Fe. r²SCAN's bands were tried first, but the loop didn't settle in two runs.", "The paramagnet is an insulator, with a gap of 2.4 eV, where the bands have none. A wide band with few states sets that gap. The main bodies of states begin 3.6 eV apart, and are 93% Fe d on the filled side and 93% Fe d on the empty one.", "Fe's d shell holds 6.12 electrons with its share of the bonds (6.47 in the bands), and that number fluctuates by ±0.38. Electrons in each orbital, lowest level first (z lies about along the site's two shortest bonds, and x across those, towards a neighbouring O): t₂g 1.43; t₂g 1.42; t₂g (dxy) 1.18; eg (dx²−y²) 1.04; eg (dz²) 1.05.", "Fe's moment is 3.87 μB at any instant, as a root mean square along one axis, and 3.85 μB of that lasts rather than being screened. Its d states peak at about −3.3 and +3.0 eV from the middle of the gap. Peaks that lie over 1 eV away are rough, and may merge. A broad band may give none, though it holds many states. The gap is found from a self-energy that is continued from imaginary frequencies, so gaps that differ by under about 0.4 eV may differ only by noise."]}, "run_times": {"this_calculation": ["Quantum ESPRESSO, DFPT@PBEsol linear-response Hubbard U with its ground state (2 atoms, 1 perturbed atom, coarse k- and q-meshes): 46 s on 16 vCPUs (AMD EPYC)."]}}